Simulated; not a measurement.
{"formula": "LiOsO4", "space_group": "P2/c", "property": "relaxed structure and formation energy", "method": {"name": "r²SCAN", "program": "dft", "known_error": "On oxides and halides in our tests, it missed measured formation enthalpies by 0.07 eV per atom and volumes by 1% on average. Its competing phases and elements may have used any of our builds. Put on one zero, their energies agreed within 0.13 meV per atom in nine of ten, but about one magnetic run in fifty ended in another state."}, "notes": ["A learned potential took the relaxation's first steps, and DFT finished it. No distortion of lower symmetry was looked for, except any that an order of spins or orbitals brings, so the crystal may be unstable against one.", "The values with spin–orbit coupling rest on a further run, with no atom moved. All the others leave it out.", "The hull is built from a list of measured and predicted phases of these elements, in the same method. Most of those were relaxed by a learned potential and then loosely by DFT, which in a few left the potential's cell as it was.", "In our tests the cohesive energies of 22 transition metals missed by 0.4 eV per atom on average, and a compound carries its elements' errors in proportion.", "The states at the Fermi level are averaged over about 0.1 eV.", "A label such as O1 counts that element's sites, in the structure's order.", "The formation energy is relative to bcc Li, hcp Os and O₂ molecules.", "Our list of phases has no other structure of this formula, so none was compared."], "structure": {"cell": {"a": 4.743, "b": 5.557, "c": 4.95, "beta": 92.72}, "sites": [["Li", "2e", 0, 0.1652, 0.25], ["Os", "2f", 0.5, 0.6716, 0.25], ["O", "4g", 0.2396, 0.1347, 0.6156], ["O", "4g", 0.2985, 0.3915, 0.0629]], "relaxed_in": "r²SCAN", "before_relaxation": {"source": "a calculated one from the Open Quantum Materials Database", "space_group": "P2/c", "cell": {"a": 4.618, "b": 5.547, "c": 4.962, "beta": 92.08}, "sites": [["Li", "2e", 0, 0.1655, 0.25], ["Os", "2f", 0.5, 0.6735, 0.25], ["O", "4g", 0.2358, 0.1268, 0.6125], ["O", "4g", 0.2892, 0.3915, 0.0645]]}}, "values": {"formation_energy_eV_per_atom": -1.366, "energy_above_hull_meV_per_atom": 15, "cohesive_energy_eV_per_atom": 4.88, "band_gap_eV": 0.0, "states_at_fermi_level_per_eV_per_atom": 0.31, "unenhanced_sommerfeld_coefficient_mJ_per_K2_per_mol_of_atoms": 0.72, "density_g_per_cm3": 6.66, "volume_Å3_per_atom": 10.86, "magnetic_order": "none", "formation_energy_with_spin_orbit_eV_per_atom": -1.37, "band_gap_with_spin_orbit_eV": 0.0, "states_at_fermi_level_with_spin_orbit_per_eV_per_atom": 0.3, "dimensions_of_bonding": 3, "is_polar": false, "nearest_neighbours_Å": {"Os–O": 1.75, "Li–O": 2.1}, "neighbours": {"Li": "6 O (2 at 2.10 and 4 at 2.14 Å) [LiO₆ octahedron, angles 78 to 108°]", "Os": "6 O (2 at 1.75, 2 at 1.89 and 2 at 2.03 Å) [OsO₆ octahedron, uneven bonds, angles 74 to 104°]", "O1": "1 Os at 1.75 Å and 2 Li at 2.10 and 2.14 Å", "O2": "2 Os at 1.89 and 2.03 Å and 1 Li at 2.14 Å"}, "shortest_distances_of_other_pairs_Å": {"Li–Li": 3.08, "Os–Os": 3.12, "Li–Os": 3.47}, "lowest_mixture_of_other_formulas": [{"formula": "OsO4", "space_group": "C2/c", "share_of_atoms": 0.417, "formation_energy_eV_per_atom": -1.023, "structure_is_from": "the Materials Project"}, {"formula": "Li5OsO6", "space_group": "C2/m", "share_of_atoms": 0.333, "formation_energy_eV_per_atom": -1.854, "structure_is_from": "the Materials Project"}, {"formula": "LiOs2O6", "space_group": "P321", "share_of_atoms": 0.25, "formation_energy_eV_per_atom": -1.347, "structure_is_from": "Alexandria"}], "energy_above_that_mixture_meV_per_atom": 15}, "notes_on_the_results": {"notes": ["Through its 6 O, Li shares edges with 2 Li, and corners with 8 Os. Through its 6 O, Os shares edges with 2 Os, and corners with 8 Li.", "The relaxed crystal is itself among the listed phases, one from OQMD.", "No lower state came from starting with parallel or opposed spins. The first, coarse run had moments, which died in the relaxation."]}, "run_times": {"relaxation_and_ground_state": ["The learned potential PET-MAD, first guess at the structure, which DFT may not use (12 atoms): 12 s on 4 vCPUs (Intel Xeon).", "r²SCAN single point, 8 runs (12 atoms): from 8 s (144 k-points, light settings) to 47 s (144 k-points, spin-polarised, light settings) on 4 vCPUs, summing to 2.4 min.", "r²SCAN single point, 5 runs: from 9 s (12 atoms, 660 k-points) to 13 s (24 atoms, 72 k-points, spin-polarised, light settings) on 16 vCPUs (Intel Xeon), summing to 56 s.", "r²SCAN relaxation, 2 runs (12 atoms, 300 k-points, spin-polarised, 11 steps): 37 s each on 16 vCPUs (Intel Xeon).", "r²SCAN single point with band energies (12 atoms, 360 k-points, bands at 474 k-points): 7 s on 16 vCPUs (AMD EPYC).", "r²SCAN single point with density of states (12 atoms, 160 k-points, 1,280-point k-mesh for the density of states): 5 s on 16 vCPUs (AMD EPYC).", "r²SCAN+SOC single point with density of states (12 atoms, 160 k-points, 1,280-point k-mesh for the density of states): 22 s on 16 vCPUs (Intel Xeon).", "Together these used 54 vCPU-minutes."]}}